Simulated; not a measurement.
{"formula": "C6H2Ag2N2O4", "space_group": "P4_3", "property": "refractive index and optical absorption", "method": {"name": "r²SCAN+rVV10 by independent particles, moved to HSE06's gap, without excitons, local fields, phonons or spin–orbit coupling", "program": "dft", "known_error": "In our tests on 54 crystals with direct gaps over 1.2 eV, it missed the refractive index measured below the gap by 3% on average, while Abbe numbers were about a quarter too high, and absorption near the edge was often only half the measured."}, "notes": ["Local fields, which are strong in a molecule or a molecular ion, would lower the index most along its bonds, and can halve the birefringence, though they hardly changed a carbonate's.", "The onsets share the error of HSE06's gap. In our tests on 80 compounds of Cu or Ag, HSE06 missed the measured gap by 0.35 eV on average, and was usually too narrow.", "The remaining notes are on the crystal's structure and ground state.", "r²SCAN+rVV10 puts Cu's and Ag's filled d levels too high, so such a compound's gap is typically 0.6 to 1.1 eV too narrow, and can close."], "caution": "The crystal's structure or ground state is in some doubt; see the notes after the results.", "structure": {"cell": {"a": 7.68, "c": 11.314}, "sites": [["Ag", "4a", 0.056, 0.0783, 0], ["Ag", "4a", 0.3877, 0.4153, 0.069], ["C", "4a", 0.0928, 0.3782, 0.2362], ["C", "4a", 0.0902, 0.6757, 0.7661], ["C", "4a", 0.1159, 0.3032, 0.5146], ["C", "4a", 0.164, 0.3688, 0.8401], ["C", "4a", 0.2124, 0.551, 0.8016], ["C", "4a", 0.2434, 0.4276, 0.5343], ["O", "4a", 0.1254, 0.3571, 0.9488], ["O", "4a", 0.1307, 0.5339, 0.2562], ["O", "4a", 0.1756, 0.2476, 0.7679], ["O", "4a", 0.1911, 0.2651, 0.1902], ["N", "4a", 0.1363, 0.8422, 0.7512], ["N", "4a", 0.3823, 0.5913, 0.8048], ["H", "4a", -0.0201, 0.3387, 0.5086], ["H", "4a", 0.212, 0.5651, 0.5328]], "relaxed_in": "r²SCAN+rVV10", "starting_structure": "a measured one from the Crystallography Open Database"}, "values": {"refractive_index_at_long_wavelengths": 2.0, "electronic_permittivity": 3.99, "refractive_index_at_589_nm": 2.08, "refractive_index_at_589_nm_by_polarisation": {"across c": 2.17, "along c": 1.88}, "birefringence_at_long_wavelengths": 0.248, "birefringence_at_589_nm": 0.292, "abbe_number": 14, "onset_of_direct_absorption_at_1_per_μm_eV": 2.88, "onset_above_band_gap_eV": 0.06, "onset_of_direct_absorption_at_10_per_μm_eV": 3.56, "direct_absorption_at_589_nm_per_μm": 0, "efficiency_of_an_ideal_solar_cell_0.5_μm_thick_by_direct_absorption_percent": 5.8}, "ground_state": {"method": "r²SCAN+rVV10", "program": "dft", "energy_above_hull_meV_per_atom": 264, "magnetic_order": "none"}, "notes_on_the_results": {"notes": ["Every transition is moved up by 1.14 eV, which makes the least direct gap 2.82 eV, as in HSE06. That is also its band gap.", "The transition across r²SCAN+rVV10's least direct gap, at Γ, is weak: its Kane energy 2|p|²/m is 0.04 eV, as a mean over polarisations (0.00 across c and 0.11 along c). The first transition at that point whose mean Kane energy is 1 eV or more lies 2.20 eV higher.", "Some polarisation reaches 1 per μm at 2.83 eV, and at 2.93 eV all of them do, a spread of 0.10 eV. By axis, it is first reached at 2.93 eV across c and 2.83 eV along c.", "Up to 10 eV, the mean ε₂, smoothed by 0.1 eV, has peaks of 3.1 at 5.0 eV, 3.2 at 5.9 eV, 2.9 at 7.4 eV and 3.4 at 8.3 eV.", "Sunlight (AM1.5G) offers 3.0 mA/cm² above the band gap of 2.82 eV, of which a film 500 nm thick on a mirror, with no reflection at its front, absorbs 2.5. With only the radiative loss of a perfect absorber with that gap, a film's efficiency would be 5.8%.", "The remaining notes are on the crystal's structure and ground state.", "Its volume ends 5% smaller than in the measured structure from which it began."]}, "run_times": {"this_property": ["HSE06 single point with band energies (64 atoms, 18 k-points, bands at 4 k-points): 49 s on 32 vCPUs (AMD EPYC).", "r²SCAN+rVV10 single point with independent-particle optics (64 atoms, 36 k-points, 18-point k-mesh for the optics, 355 bands, k·p interpolation between the k-points): 64 s on 16 vCPUs (AMD EPYC).", "r²SCAN+rVV10 single point with independent-particle optics (64 atoms, 36 k-points, 1 k-point for the optics, 84 empty bands): 44 s on 16 vCPUs (AMD EPYC).", "Together these used 55 vCPU-minutes."]}}